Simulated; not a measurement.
{"material": "amorphous In₄₉Ge₂₉Zn₁₄Sn₈ oxide", "family": "amorphous oxide semiconductors", "design": {"base": "In", "second": "Sn", "second_percent": 8, "third": "Ge", "third_percent": 29, "fourth": "Zn", "fourth_percent": 14}, "nominal_atomic_percent": {"Ge": 11.09, "In": 18.74, "O": 61.76, "Sn": 3.06, "Zn": 5.35}, "method": "One cell of this glass, which learned potentials quenched from the melt and DFT then relaxed. One cell's values scatter about the glass's. Springs kept the hot anions from pairing. So fast a quench leaves more disorder than a real glass has, and the composition may really crystallise or unmix. VASP then calculated the cells in r²SCAN+rVV10 at one k-point, without spin. A cell counts as relaxed if no force is over 0.15 eV/Å. A learned potential proposes how the ions follow a strain or a field, and directions in which it slides are pinned. That can leave one cell's modulus a fifth too high. The moduli are Voigt's averages, an upper bound. Neighbours are counted within 1.32 times the cation's usual distance to its three nearest anions, and their means are over the cations. The mean bond length averages each kind of bond's median. The formation energy is from the elements' crystals and molecules, whose runs had their own cutoff and k-meshes, with no correction. The electrons' responses are plain r²SCAN's. ε∞ is from our DFT code, by perturbation theory on a 3×3×3 mesh, with the cells as VASP had relaxed them. The ions' part of κ is VASP's, with Born charges from a finite field at one k-point. The spectrum is VASP's, of independent electrons on a 3×3×3 mesh, with the empty bands raised by HSE06's shift. Tauc's line is fitted where α is 30,000 to 200,000 per cm, and no gap is given where it ends well below the cells' lowest transitions. The index is at 633 nm, from our DFT code's ε∞, with that spectrum's dispersion.", "check_against_measurements": {"summary": "Against measurements on dense films and bulk glasses of oxides and oxynitrides, this method's mean error, and its root-mean-square error in a change, were: density 1% low and 5% (45 cases); Young's modulus 18% low and 21% (29 cases); index 1% high and 3% (34 cases); dielectric constant κ 3% low and 37% (76 cases); Tauc gap 13% low and 23% (31 cases, and 1 with no value). Over amorphous materials of all sorts, they were 1% high and 2% for 50 bond lengths, and 1% high and 13% for 53 coordination numbers. No formation energy or thermal conductivity was compared. Those cases had ε∞ from VASP's finite field at one k-point, so the index and κ with our DFT code's ε∞ haven't been compared with measurements.", "properties": {"density": {"bar": "met", "least_change_taken_as_resolved": "12%"}, "Young's modulus": {"bar": "missed, with an error in a change of 21% (23% among films), against a bar of 11% and 64% for predicting no change", "least_change_taken_as_resolved": "26%"}, "refractive index": {"bar": "missed, with an error in a change of 4.1% among films, against a bar of 3.5% and 19% for predicting no change", "least_change_taken_as_resolved": "7%"}, "dielectric constant κ": {"bar": "missed, with an error in a change of 37% (45% among films), against a bar of 15% and 90% for predicting no change", "least_change_taken_as_resolved": "57%"}, "mean bond length": {"bar": "missed, with an error in a change of 2.7% among films, against a bar of 2% and 22% for predicting no change", "least_change_taken_as_resolved": "4%"}, "mean coordination number": {"bar": "missed, with an error in a change of 13% (15% among films), against a bar of 10% and 69% for predicting no change", "least_change_taken_as_resolved": "17%"}}}, "atoms_in_the_cell": {"Ge": 11, "In": 18, "O": 60, "Sn": 3, "Zn": 5}, "density_g_per_cm3": 5.773, "youngs_modulus_gpa": 95.345, "mean_coordination": 4.973, "mean_bond_length_angstrom": 2.021, "formation_energy_ev_per_atom": -1.763, "static_dielectric_constant": 12.344, "refractive_index": 1.996, "bulk_modulus_gpa": 86.624, "shear_modulus_gpa": 36.21, "electronic_dielectric_constant": 3.823, "hse06_gap_between_levels_at_gamma_ev": 2.67, "failures": [], "structure_from_the_learned_potential": {"cubic_cell_side_angstrom": 10.929, "positions_angstrom": {"Ge": [[5.45, 9.954, 3.144], [4.637, 5.578, 6.76], [4.819, 5.444, 0.787], [10.307, 2.295, 3.273], [1.639, 6.895, 3.112], [2.352, 1.738, 7.923], [0.154, 5.095, 7.379], [6.492, 8.1, 5.589], [7.753, 8.87, 8.17], [9.014, 6.182, 1.059], [6.458, 3.011, 6.515]], "In": [[10.094, 2.477, 6.702], [8.082, 0.16, 4.734], [10.699, 9.836, 2.899], [6.388, 8.493, 0.206], [10.584, 10.259, 7.348], [2.72, 0.99, 2.627], [10.039, 7.816, 5.455], [2.348, 3.447, 4.889], [7.728, 0.885, 1.33], [3.845, 8.437, 8.407], [9.487, 9.111, 10.659], [2.462, 9.32, 5.059], [4.809, 0.395, 6.126], [1.177, 10.852, 10.405], [10.141, 3.289, 10.401], [7.195, 1.395, 8.947], [8.66, 5.07, 4.544], [1.292, 6.613, 10.355]], "O": [[5.031, 9.768, 1.461], [0.729, 8.99, 6.119], [4.123, 10.635, 4.07], [8.749, 4.838, 0.014], [2.449, 8.3, 9.939], [3.817, 4.822, 5.378], [3.033, 1.685, 6.297], [1.886, 7.303, 1.451], [2.947, 0.485, 9.111], [3.541, 2.006, 0.803], [7.923, 9.776, 0.97], [9.596, 3.157, 4.65], [1.563, 10.473, 3.59], [8.105, 10.516, 8.649], [5.263, 6.819, 5.585], [6.391, 8.072, 7.419], [7.917, 7.131, 4.942], [5.819, 4.569, 10.67], [3.84, 6.424, 8.003], [9.547, 5.663, 2.696], [1.131, 2.249, 3.553], [7.897, 8.013, 9.697], [4.828, 7.196, 0.72], [6.571, 9.932, 5.684], [7.584, 7.099, 1.481], [7.084, 2.784, 2.159], [0.838, 6.328, 8.316], [3.817, 2.568, 3.575], [5.619, 1.679, 7.605], [10.892, 9.684, 9.261], [6.129, 1.859, 5.115], [5.979, 8.361, 3.694], [3.015, 7.564, 3.991], [8.004, 2.64, 7.281], [6.72, 0.215, 3.117], [9.389, 0.815, 3.041], [0.233, 7.792, 3.627], [0.935, 3.814, 6.384], [0.766, 4.633, 0.101], [3.74, 9.594, 6.676], [9.614, 0.593, 6.0], [10.181, 3.888, 8.328], [0.876, 1.991, 10.615], [6.089, 1.121, 10.742], [8.429, 2.094, 10.539], [10.717, 10.278, 0.948], [1.578, 5.156, 3.393], [2.725, 10.479, 0.86], [9.13, 8.656, 7.123], [3.173, 5.083, 0.297], [10.027, 5.786, 6.07], [5.078, 9.544, 9.733], [9.057, 9.28, 4.038], [10.253, 7.214, 0.344], [5.092, 5.034, 2.565], [0.656, 1.23, 7.759], [2.689, 3.262, 8.716], [10.136, 3.112, 1.77], [6.793, 4.217, 4.909], [5.766, 4.398, 7.372]], "Sn": [[2.41, 3.327, 10.684], [5.696, 3.204, 3.484], [4.322, 0.284, 10.706]], "Zn": [[7.257, 3.641, 0.408], [4.438, 6.226, 3.926], [3.282, 8.5, 0.809], [7.903, 8.094, 3.058], [0.327, 4.633, 2.061]]}}, "structure_relaxed_by_dft": {"cubic_cell_side_angstrom": 10.905, "positions_angstrom": {"Ge": [[5.429, 9.936, 3.139], [4.616, 5.559, 6.763], [4.821, 5.417, 0.802], [10.281, 2.297, 3.254], [1.631, 6.882, 3.099], [2.354, 1.739, 7.903], [0.162, 5.09, 7.359], [6.468, 8.082, 5.577], [7.722, 8.843, 8.162], [8.989, 6.162, 1.052], [6.448, 3.009, 6.51]], "In": [[10.077, 2.478, 6.686], [8.055, 0.177, 4.726], [10.658, 9.814, 2.874], [6.368, 8.458, 0.209], [10.558, 10.237, 7.329], [2.712, 0.983, 2.617], [10.004, 7.802, 5.438], [2.345, 3.44, 4.864], [7.731, 0.872, 1.329], [3.842, 8.424, 8.386], [9.448, 9.112, 10.622], [2.445, 9.307, 5.043], [4.795, 0.392, 6.116], [1.189, 10.807, 10.368], [10.131, 3.275, 10.37], [7.182, 1.394, 8.934], [8.642, 5.066, 4.533], [1.252, 6.642, 10.319]], "O": [[5.021, 9.746, 1.45], [0.727, 8.959, 6.112], [4.097, 10.616, 4.06], [8.736, 4.827, 10.897], [2.44, 8.314, 9.915], [3.807, 4.801, 5.373], [3.025, 1.682, 6.27], [1.867, 7.287, 1.432], [2.964, 0.483, 9.084], [3.547, 1.997, 0.798], [7.902, 9.723, 1.01], [9.564, 3.15, 4.635], [1.538, 10.456, 3.578], [8.093, 10.482, 8.681], [5.236, 6.802, 5.584], [6.348, 8.064, 7.413], [7.895, 7.112, 4.935], [5.806, 4.548, 10.63], [3.812, 6.407, 8.008], [9.539, 5.648, 2.686], [1.13, 2.25, 3.53], [7.875, 7.969, 9.683], [4.808, 7.172, 0.721], [6.546, 9.918, 5.67], [7.537, 7.048, 1.481], [7.084, 2.777, 2.153], [0.842, 6.342, 8.285], [3.821, 2.555, 3.56], [5.6, 1.673, 7.6], [10.873, 9.641, 9.23], [6.127, 1.843, 5.107], [5.96, 8.339, 3.686], [3.018, 7.561, 3.961], [7.996, 2.631, 7.277], [6.694, 0.229, 3.107], [9.362, 0.814, 3.029], [0.225, 7.779, 3.616], [0.944, 3.8, 6.368], [0.765, 4.642, 0.072], [3.723, 9.574, 6.658], [9.596, 0.593, 5.983], [10.162, 3.887, 8.312], [0.896, 1.979, 10.592], [6.09, 1.107, 10.729], [8.429, 2.071, 10.518], [10.68, 10.283, 0.928], [1.582, 5.142, 3.393], [2.718, 10.455, 0.868], [9.089, 8.651, 7.098], [3.165, 5.041, 0.381], [10.014, 5.773, 6.047], [5.088, 9.526, 9.7], [9.022, 9.266, 4.031], [10.217, 7.219, 0.346], [5.122, 5.021, 2.577], [0.653, 1.228, 7.757], [2.699, 3.267, 8.696], [10.117, 3.112, 1.746], [6.782, 4.204, 4.913], [5.761, 4.392, 7.378]], "Sn": [[2.418, 3.322, 10.662], [5.699, 3.188, 3.483], [4.322, 0.274, 10.689]], "Zn": [[7.253, 3.632, 0.404], [4.435, 6.219, 3.914], [3.273, 8.479, 0.821], [7.881, 8.089, 3.027], [0.352, 4.627, 2.033]]}}, "run_times": ["r²SCAN response to a field in our DFT code, 4 runs (97 to 104 atoms): 28 to 37 s each on one H100."]}